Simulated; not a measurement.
{"formula": "Sr3SnSe4", "space_group": "Pmm2", "property": "Seebeck coefficient against doping and temperature", "of": {"carriers": "electrons"}, "method": {"name": "Boltzmann equation at a constant relaxation time, on r²SCAN's bands with spin–orbit coupling and without rVV10", "program": "The DFT code and BoltzTraP2 26.3.1", "known_error": "In our tests on 18 doped crystals with gaps under 1 eV in r²SCAN, it missed 76 measured coefficients by 24 μV/K in the median, and nine in ten by under 100. Our checks add no k-points between the lines that a note describes, so a value can occasionally be off by several times what they show, above all where many bands cross near an edge, as in a supercell."}, "notes": ["Each mass is that of one parabolic band with as many electrons and the same conductivity or Seebeck coefficient. Those are of the electrons alone, and count the undoped crystal's own among them.", "While one sign of carrier conducts, the coefficient depends on how the relaxation time changes with energy, and not on its length. The second set of values has scattering in proportion to the density of states, which in doped crystals missed measurements by more, nearly always falling short, and sometimes had the wrong sign.", "Doping only moves the Fermi level in the static crystal's bands, which is crude at 10²¹ per cm³. Phonon drag and polarons are left out, and whether the crystal can be so doped or so heated isn't calculated."], "caution": "Some of these results are doubtful; see the notes after them.", "values": {"net_doping_per_cm3": [1e+18, 1e+19, 1e+20, 1e+21], "seebeck_coefficient_microvolt_per_K": {"300 K": [-386, -192, -43, null], "600 K": [-456, -259, -86, null], "900 K": [-450, -304, -126, null]}, "seebeck_coefficient_with_scattering_by_density_of_states_microvolt_per_K": {"300 K": [-363, -173, -30, null], "600 K": [-433, -237, -60, null], "900 K": [-437, -273, -86, null]}, "seebeck_coefficient_by_axis_microvolt_per_K": {"a": {"300 K": [-386, -192, -48, null], "600 K": [-460, -264, -94, null], "900 K": [-460, -312, -136, null]}, "b": {"300 K": [null, null, null, null], "600 K": [null, null, null, null], "900 K": [null, null, null, null]}, "c": {"300 K": [-387, -193, -38, null], "600 K": [-453, -255, -77, null], "900 K": [-440, -296, -115, null]}}, "conductivity_over_relaxation_time_1e18_per_ohm_m_s": {"300 K": [0.12, 1.2, 9.6, null], "600 K": [0.11, 1.1, 9.3, null], "900 K": [0.11, 1.0, 9.0, null]}, "conductivity_over_relaxation_time_by_axis_1e18_per_ohm_m_s": {"a": {"300 K": [0.18, 1.8, 15, null], "600 K": [0.16, 1.6, 15, null], "900 K": [0.17, 1.5, 14, null]}, "b": {"300 K": [null, null, null, null], "600 K": [null, null, null, null], "900 K": [null, null, null, null]}, "c": {"300 K": [0.19, 1.8, 14, null], "600 K": [0.17, 1.6, 13, null], "900 K": [0.16, 1.5, 12, null]}}, "undoped_seebeck_coefficient_microvolt_per_K": {"600 K": -80, "900 K": -57}, "undoped_seebeck_coefficient_with_scattering_by_density_of_states_microvolt_per_K": {"600 K": -208, "900 K": -182}, "undoped_seebeck_coefficient_by_axis_microvolt_per_K": {"a": {"600 K": -109, "900 K": -77}, "b": {"600 K": null, "900 K": null}, "c": {"600 K": -54, "900 K": -37}}, "undoped_conductivity_over_relaxation_time_1e18_per_ohm_m_s": {"600 K": 0.0018, "900 K": 0.042}, "undoped_conductivity_over_relaxation_time_by_axis_1e18_per_ohm_m_s": {"a": {"600 K": 0.0026, "900 K": 0.063}, "b": {"600 K": null, "900 K": null}, "c": {"600 K": 0.0028, "900 K": 0.063}}, "undoped_carriers_of_each_sign_per_cm3": {"600 K": 9000000000000000.0, "900 K": 2.3e+17}, "fermi_level_above_the_conduction_band_bottom_eV": {"300 K": [-0.06, 0.01, 0.17, null], "600 K": [-0.16, -0.04, 0.17, null], "900 K": [-0.28, -0.1, 0.15, null]}, "conductivity_mass_in_electron_masses": {"300 K": [0.23, 0.24, 0.29, null], "600 K": [0.26, 0.26, 0.3, null], "900 K": [0.28, 0.28, 0.31, null]}, "seebeck_mass_in_electron_masses": {"300 K": [0.43, 0.42, 0.31, null], "600 K": [0.37, 0.37, 0.32, null], "900 K": [0.36, 0.35, 0.35, null]}, "highest_power_factor_over_relaxation_time_1e10_W_per_m_K2_s": {"300 K": 4.5, "600 K": 9.0, "900 K": 19}, "doping_at_that_power_factor_per_cm3": {"300 K": 1e+19, "600 K": 3e+19, "900 K": 5e+20}, "seebeck_coefficient_at_that_power_factor_microvolt_per_K": {"300 K": -164, "600 K": -168, "900 K": -71}, "with_a_coefficient_of_at_least_100_microvolt_per_K": {"highest_power_factor_over_relaxation_time_1e10_W_per_m_K2_s": {"900 K": 15}, "doping_at_that_power_factor_per_cm3": {"900 K": 7e+19}, "seebeck_coefficient_at_that_power_factor_microvolt_per_K": {"900 K": -154}}, "gap_of_these_bands_eV": 0.83}, "structure": {"cell": {"a": 4.365, "b": 12.399, "c": 4.412}, "sites": [["Sr", "1a", 0, 0, 0], ["Sr", "2h", 0.5, 0.2528, 0.4968], ["Sn", "1b", 0, 0.5, 0.014], ["Se", "1c", 0.5, 0, 0.4998], ["Se", "1d", 0.5, 0.5, 0.4311], ["Se", "2g", 0, 0.2526, 0.9985]], "relaxed_in": "r²SCAN+rVV10", "starting_structure": "a calculated one from the Open Quantum Materials Database"}, "ground_state": {"method": "r²SCAN+rVV10", "program": "dft", "energy_above_hull_meV_per_atom": 20, "magnetic_order": "none"}, "notes_on_the_results": {"notes": ["The undoped crystal's own electrons and holes change the coefficient by 10 μV/K or more up to 10¹⁸ per cm³ at 900 K, and the second set's often at heavier doping and lower temperature too. Those values hang on the gap, and on giving electrons and holes the same relaxation time. r²SCAN usually makes a gap too narrow. HSE06 gives these bands a gap of 0.98 eV.", "The bands have a gap of 0.83 eV, against a gap of 0.90 eV without spin–orbit coupling.", "The sums count the calculated bands' states within 1.2 eV of the band edges, with BoltzTraP2's limit on the Fermi function's argument (fd._FD_XMAX) set to 60. For the second set, our script finds the mean squared velocity at each energy in bins of 0.005 meV, on up to eight randomly shifted k-meshes.", "BoltzTraP2 interpolated the bands from 647 k-points that symmetry leaves distinct, and misses further points near the edges by about 2 meV. The crystal's lattice planes lie up to 12.4 Å apart, so each k-point near a band edge was put on a line of 16 across the zone, at right angles to those planes. As a check, the sums were repeated with lines of half as many, and with a Fourier series that is smoother from one line to the next, each time with other random shifts. That changes the given tables of Seebeck coefficients and conductivities by 5% or less, with a coefficient's size taken as at least 86 μV/K and at most 500. Any that it changes by over 5%, or doesn't give, is null, as is an axis's coefficient wherever its conductivity is. So is any mass or power factor that rests on one, or itself changes by over 10%, or whose best doping isn't settled.", "The undoped values hang on the gap, and the coefficient above all on the assumption that electrons and holes have the same relaxation time. At 600 K they hold only for a perfect crystal, since a real one's defects can outnumber so few carriers. At 300 K so few carriers cross the gap that they aren't given.", "A Seebeck coefficient is also null where the Fermi level would lie over 0.5 eV beyond the gap, which wasn't calculated.", "The values without an axis are for grains of all orientations side by side. It can conduct under 5% as well along b as it does at best, so the coefficient there is of little use, and a few carriers of the other sign can set it.", "The highest power factor is sought among the dopings of 10¹⁷ to 10²¹ per cm³ that give the coefficient the carriers' own sign, and leave the Fermi level within 0.5 eV of the gap. At 900 K it is still rising at one of those limits. At 900 K its coefficient is under 100 μV/K in size, so the carriers' own conduction of heat would leave a poor thermoelectric.", "The remaining notes are on the crystal's structure and ground state.", "At its size, the gap in r²SCAN+rVV10 is typically 20 to 40% too narrow, by our tests, and can be under half the real one."]}, "run_times": {"this_property": ["r²SCAN single point, 2 runs (8 atoms): 9 s (36 k-points) and 15 s (144 k-points) on 4 vCPUs (AMD EPYC).", "r²SCAN single point with band energies (8 atoms, 100 k-points, bands at 118 k-points): 17 s on 16 vCPUs (AMD EPYC).", "r²SCAN single point with band energies (8 atoms, 100 k-points, bands at 16 k-points): 22 s on 4 vCPUs (AMD EPYC).", "r²SCAN+SOC single point with band energies, 4 runs (8 atoms, 80 k-points): from 25 s (bands at 105 k-points) to 38 s (bands at 165 k-points) on 16 vCPUs (AMD EPYC), summing to 2.0 min.", "r²SCAN+SOC single point with band energies, 2 runs (8 atoms, 80 k-points): 3.8 min (bands at 144 k-points) and 3.9 min (bands at 145 k-points) on 4 vCPUs (Intel Xeon).", "BoltzTraP2, band interpolation and Boltzmann transport, 3 runs (8 atoms, 8 bands): from 18 s to 27 s (both of those: 647 irreducible k-points) on 4 vCPUs (AMD EPYC), summing to 69 s.", "Together these used 74 vCPU-minutes."]}}